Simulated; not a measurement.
{"formula": "LaSi", "space_group": "Pnma", "property": "surface energy and work function", "of": {"face": "(1 0 0)", "termination": "La, with Si at 1.26 Å beneath it as cut"}, "method": {"name": "r²SCAN on a slab", "program": "dft", "known_error": "In our r²SCAN tests on four faces of Fe and Ni, work functions were 0.25 to 1.0 eV too low, and Fe's mean surface energy matched measurement; other magnets' are untested."}, "notes": ["The slab was started in the crystal's magnetic order, and no other was tried at the face.", "The surface stress is rough: in our test on one face of a metal, it went from 0.8 to 1.9 N/m with the mesh and the thickness.", "The cut breaks 24.5 La–Si (3.16 to 3.28 Å) and 16.3 La–La (3.83 Å) bonds per nm², for the two new faces together.", "The slab is bare and stoichiometric. A learned potential (PET-OMat) chose its cut and starting positions, from which r²SCAN relaxed it. A reconstruction may have been missed, and no other thickness was tried."], "caution": "The crystal's structure or ground state is in some doubt; see the notes after the results.", "values": {"surface_energy_J_per_m2": 1.31, "work_function_eV": 2.42, "tensile_surface_stress_averaged_over_directions_N_per_m": 1.5, "outer_atoms_move_out_from_slab_middle_A": {"La": -0.15}}, "structure": {"cell": {"a": 8.463, "b": 4.026, "c": 6.082}, "sites": [["La", "4c", 0.18, 0.25, 0.1142], ["Si", "4c", 0.0316, 0.25, 0.6138]], "relaxed_in": "r²SCAN", "starting_structure": "a measured one from the Crystallography Open Database", "slab": {"atoms": 16, "thickness_A": 16.9, "surface_cell": {"a": 4.03, "b": 6.08, "gamma": 90.0}}}, "ground_state": {"method": "r²SCAN", "program": "dft", "energy_above_hull_meV_per_atom": 0, "magnetic_order": "antiferromagnetic"}, "notes_on_the_results": {"notes": ["The remaining notes are on the crystal's structure and ground state.", "DFT often gives a metal weak moments that the real one lacks, so this one's may not be real."]}, "run_times": {"this_property": ["The learned potential PET-OMat, first guess at the structure, which DFT may not use (8 atoms): 9 s on 4 vCPUs (AMD EPYC).", "The learned potential PET-OMat, screening and relaxations of candidate slabs, 3 runs (at most 96 atoms): from 28 s (1 face) to 2.0 min (13 faces) on 16 vCPUs (AMD EPYC), summing to 3.0 min.", "r²SCAN relaxation in a fixed cell, 3 runs (spin-polarised, cell with vacuum, 5 steps): from 81 s (16 atoms, 54 k-points) to 3.0 min (32 atoms, 24 k-points) on 16 vCPUs (AMD EPYC), summing to 6.0 min.", "r²SCAN single point, 6 runs (spin-polarised): from 49 s (8 atoms, 1,078 k-points) to 4.6 min (32 atoms, 45 k-points, cell with vacuum) on 16 vCPUs (AMD EPYC), summing to 10 min.", "Together these used 5.2 vCPU-hours.", "These runs were for 3 cuts of its faces together."]}}